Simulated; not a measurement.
{"formula": "KPrGeSe4", "space_group": "P2_1", "property": "infrared spectrum", "method": {"name": "r²SCAN+rVV10, from the harmonic vibrations at Γ and the Born charges, with the response to a field in r²SCAN", "program": "our DFT code", "known_error": "In our tests of r²SCAN on 200 measured infrared and Raman lines of 41 crystals, half of the frequencies were within 1.6% and nine in ten within 7%, soft ones worst, but no intensity was compared with a measurement; none of those tests used our PAW files with 4f in the core."}, "notes": ["By symmetry, the optical modes are 20A + 19B, seen in both Raman and infrared spectra.", "Only a few kinds of bond are examined in naming a mode's motion, so it may also stretch others.", "The lines are at their harmonic, transverse frequencies. Stability away from Γ wasn't calculated. Intensities are areas, averaged over directions and for a mole of the formula as it's written. A relative one has the largest as 100. Brackets give the direction of the field that is absorbed. Only the main shares of the kinetic energy are given.", "The remaining notes are on the crystal's structure and ground state.", "Pr is calculated as trivalent, with its 4f electrons held in the core, so their moment and levels are left out. Its PAW file is pslibrary's, regenerated with an added f projector that was set by agreement with VASP.", "The gap in r²SCAN+rVV10 is usually too narrow, but the 4f levels that are left out, above all Pr's and Tb's, can really lie inside a wide gap, and make the real one narrower still."], "caution": "Some of these results are doubtful; see the notes after them.", "values": {"infrared_active_lines": 39, "strongest_line_cm-1": 303, "its_intensity_km_per_mol": 166, "total_intensity_km_per_mol": 1120, "highest_polar_longitudinal_frequency_cm-1": 317, "lines": [{"frequency_cm-1": 51, "symmetry": "B (⊥ b)", "relative_intensity": 0, "raman_active": true, "kinetic_energy": "Se 83%"}, {"frequency_cm-1": 56, "symmetry": "A (∥ b)", "relative_intensity": 3, "raman_active": true, "kinetic_energy": "Se 53%, Pr 26%"}, {"frequency_cm-1": 59, "symmetry": "A (∥ b)", "relative_intensity": 10, "raman_active": true, "kinetic_energy": "Se 81%", "motion": "turns GeSe₄ groups"}, {"frequency_cm-1": 62, "symmetry": "A (∥ b)", "relative_intensity": 5, "raman_active": true, "kinetic_energy": "Se 48%, K 28%"}, {"frequency_cm-1": 66, "symmetry": "B (⊥ b)", "relative_intensity": 1, "raman_active": true, "kinetic_energy": "Pr 35%, K 29%, Se 29%"}, {"frequency_cm-1": 70, "symmetry": "A (∥ b)", "relative_intensity": 10, "raman_active": true, "kinetic_energy": "Se 58%, K 21%"}, {"frequency_cm-1": 71, "symmetry": "A (∥ b)", "relative_intensity": 0, "raman_active": true, "kinetic_energy": "Se 37%, Pr 30%, K 28%"}, {"frequency_cm-1": 73, "symmetry": "B (⊥ b)", "relative_intensity": 3, "raman_active": true, "kinetic_energy": "K 53%, Se 28%"}, {"frequency_cm-1": 79, "symmetry": "B (⊥ b)", "relative_intensity": 2, "raman_active": true, "kinetic_energy": "Se 49%, K 39%"}, {"frequency_cm-1": 81, "symmetry": "A (∥ b)", "relative_intensity": 0, "raman_active": true, "kinetic_energy": "Se 41%, K 31%, Pr 16%"}, {"frequency_cm-1": 89, "symmetry": "A (∥ b)", "relative_intensity": 0, "raman_active": true, "kinetic_energy": "K 62%, Se 20%"}, {"frequency_cm-1": 92, "symmetry": "B (⊥ b)", "relative_intensity": 3, "raman_active": true, "kinetic_energy": "Se 57%, K 20%, Pr 16%"}, {"frequency_cm-1": 97, "symmetry": "B (⊥ b)", "relative_intensity": 1, "raman_active": true, "kinetic_energy": "Se 46%, K 27%, Pr 24%"}, {"frequency_cm-1": 100, "symmetry": "A (∥ b)", "relative_intensity": 0, "raman_active": true, "kinetic_energy": "Se 77%"}, {"frequency_cm-1": 101, "symmetry": "B (⊥ b)", "relative_intensity": 13, "raman_active": true, "kinetic_energy": "Se 48%, Pr 21%, Ge 20%"}, {"frequency_cm-1": 104, "symmetry": "A (∥ b)", "relative_intensity": 2, "raman_active": true, "kinetic_energy": "Se 72%", "motion": "bends GeSe₄ groups"}, {"frequency_cm-1": 108, "symmetry": "B (⊥ b)", "relative_intensity": 13, "raman_active": true, "kinetic_energy": "Se 82%, K 16%", "motion": "turns GeSe₄ groups"}, {"frequency_cm-1": 113, "symmetry": "A (∥ b)", "relative_intensity": 0, "raman_active": true, "kinetic_energy": "Pr 38%, Se 32%, K 22%", "motion": "stretches Pr–Se"}, {"frequency_cm-1": 114, "symmetry": "B (⊥ b)", "relative_intensity": 71, "raman_active": true, "kinetic_energy": "Pr 49%, Se 39%"}, {"frequency_cm-1": 121, "symmetry": "A (∥ b)", "relative_intensity": 0, "raman_active": true, "kinetic_energy": "K 48%, Se 42%"}, {"frequency_cm-1": 124, "symmetry": "B (⊥ b)", "relative_intensity": 1, "raman_active": true, "kinetic_energy": "Se 91%", "motion": "bends GeSe₄ groups"}, {"frequency_cm-1": 126, "symmetry": "A (∥ b)", "relative_intensity": 11, "raman_active": true, "kinetic_energy": "Se 65%, Pr 19%", "motion": "stretches Pr–Se"}, {"frequency_cm-1": 127, "symmetry": "B (⊥ b)", "relative_intensity": 58, "raman_active": true, "kinetic_energy": "K 72%, Se 26%"}, {"frequency_cm-1": 132, "symmetry": "A (∥ b)", "relative_intensity": 62, "raman_active": true, "kinetic_energy": "Se 67%, Pr 27%", "motion": "stretches Pr–Se"}, {"frequency_cm-1": 141, "symmetry": "B (⊥ b)", "relative_intensity": 9, "raman_active": true, "kinetic_energy": "Se 69%, Pr 29%", "motion": "stretches Pr–Se"}, {"frequency_cm-1": 143, "symmetry": "A (∥ b)", "relative_intensity": 21, "raman_active": true, "kinetic_energy": "Se 79%, Pr 17%", "motion": "bends GeSe₄ groups"}, {"frequency_cm-1": 151, "symmetry": "B (⊥ b)", "relative_intensity": 78, "raman_active": true, "kinetic_energy": "Se 83%", "motion": "bends GeSe₄ groups"}, {"frequency_cm-1": 156, "symmetry": "A (∥ b)", "relative_intensity": 2, "raman_active": true, "kinetic_energy": "Se 81%", "motion": "bends GeSe₄ groups"}, {"frequency_cm-1": 157, "symmetry": "B (⊥ b)", "relative_intensity": 34, "raman_active": true, "kinetic_energy": "Se 79%", "motion": "bends GeSe₄ groups"}, {"frequency_cm-1": 165, "symmetry": "A (∥ b)", "relative_intensity": 0, "raman_active": true, "kinetic_energy": "Se 76%, Pr 18%", "motion": "bends GeSe₄ groups"}, {"frequency_cm-1": 177, "symmetry": "B (⊥ b)", "relative_intensity": 17, "raman_active": true, "kinetic_energy": "Se 65%, Pr 31%", "motion": "stretches Pr–Se"}, {"frequency_cm-1": 217, "symmetry": "A (∥ b)", "relative_intensity": 0, "raman_active": true, "kinetic_energy": "Se 99%", "motion": "stretches Ge–Se symmetrically"}, {"frequency_cm-1": 219, "symmetry": "B (⊥ b)", "relative_intensity": 3, "raman_active": true, "kinetic_energy": "Se 99%", "motion": "stretches Ge–Se symmetrically"}, {"frequency_cm-1": 271, "symmetry": "A (∥ b)", "relative_intensity": 81, "raman_active": true, "kinetic_energy": "Ge 58%, Se 42%", "motion": "stretches Ge–Se antisymmetrically"}, {"frequency_cm-1": 273, "symmetry": "B (⊥ b)", "relative_intensity": 9, "raman_active": true, "kinetic_energy": "Ge 57%, Se 41%", "motion": "stretches Ge–Se antisymmetrically"}, {"frequency_cm-1": 287, "symmetry": "A (∥ b)", "relative_intensity": 13, "raman_active": true, "kinetic_energy": "Ge 59%, Se 40%", "motion": "stretches Ge–Se antisymmetrically"}, {"frequency_cm-1": 292, "symmetry": "B (⊥ b)", "relative_intensity": 36, "raman_active": true, "kinetic_energy": "Ge 59%, Se 39%", "motion": "stretches Ge–Se antisymmetrically"}, {"frequency_cm-1": 303, "symmetry": "B (⊥ b)", "relative_intensity": 100, "raman_active": true, "kinetic_energy": "Ge 63%, Se 36%", "motion": "stretches Ge–Se antisymmetrically"}, {"frequency_cm-1": 304, "symmetry": "A (∥ b)", "relative_intensity": 0, "raman_active": true, "kinetic_energy": "Ge 63%, Se 36%", "motion": "stretches Ge–Se antisymmetrically"}]}, "structure": {"cell": {"a": 6.867, "b": 7.035, "c": 8.882, "beta": 107.89}, "sites": [["K", "2a", 0.2437, 0, 0.4376], ["Pr", "2a", 0.2695, 0.9951, 0.9459], ["Ge", "2a", 0.2819, 0.5256, 0.1847], ["Se", "2a", 0.0793, 0.5792, 0.921], ["Se", "2a", 0.0833, 0.5301, 0.3539], ["Se", "2a", 0.4687, 0.2681, 0.765], ["Se", "2a", 0.4884, 0.252, 0.2207]], "relaxed_in": "r²SCAN+rVV10", "starting_structure": "a measured one from the Crystallography Open Database"}, "ground_state": {"method": "r²SCAN+rVV10", "program": "our DFT code", "energy_above_hull_meV_per_atom": 0, "magnetic_order_without_4f_moments": "none"}, "notes_on_the_results": {"notes": ["The second strongest line, at 271 cm⁻¹, is 81% as strong as the strongest, so a small error could make them change places.", "The Born charges, as means over directions and each element's atoms, are 1.38 for K, 3.45 for Pr, 2.17 for Ge and −1.75 for Se. A line's dipole needn't follow from the mean Born charges, since their principal values run from 1.18 to 1.79 for K, from 2.19 to 4.57 for Pr, from 1.36 to 2.80 for Ge and from −2.52 to −1.03 for Se."]}, "run_times": {"this_property": ["Our DFT code, r²SCAN+rVV10 finite-difference Γ-point phonons with their ground state (14 atoms, 36 k-points): 29 min on 16 vCPUs (Intel Xeon).", "Our DFT code, r²SCAN DFPT permittivity and Born charges with their ground state (14 atoms, 36 k-points, 432-point k-mesh for the field's response in a reduced basis): 7.6 min on 16 vCPUs (Intel Xeon).", "Together these used 9.7 vCPU-hours."]}}